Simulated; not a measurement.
{"formula": "IrAsS", "space_group": "Pca2_1", "property": "phonon spectrum", "method": {"name": "harmonic phonons by finite displacements in r²SCAN", "program": "The DFT code for the forces and phonopy 4.13 for the interpolation, with our own scripts for the force constants and sums", "known_error": "In our tests of r²SCAN on insulators without moments, the highest optical frequency at Γ, without any longitudinal shift, was typically 1.3% from the measured one (91 crystals) and the entropy at 298 K 1.2% (62), with nine in ten within about 6 and 4%, but one soft polar mode was 30% too low."}, "notes": ["The force constants are from frozen waves at 8 distinct wavevectors, on a superlattice that is at least 11 Å across.", "The LO–TO splitting is from Born charges and ε∞ found by perturbation theory with r²SCAN.", "The sums over the modes are given whether or not the crystal survives to each temperature, and leave out anharmonicity and thermal expansion.", "An instability between the calculated wavevectors could be missed, as could a weak one to a uniform strain.", "The Debye temperature is that of a Debye spectrum with the same mean frequency, and can lie far from the usual one, which rests on the sound waves.", "The dispersion's lines are in the reciprocal axes of the conventional cell, and run from Γ up to the wave that doubles the primitive cell. A point with * is interpolated, which is least sure for the lowest branches, and can make a real mode imaginary. At ζ = 0 the longitudinal modes have their shift for that direction.", "Wavevectors q are in the reciprocal axes of the conventional cell.", "The values leave out spin–orbit coupling.", "The remaining notes are on the crystal's structure and ground state.", "The gap in r²SCAN is typically 20 to 30% too narrow, by our tests."], "values": {"has_imaginary_modes": false, "highest_frequency_cm-1": 399, "optical_frequencies_at_gamma_cm-1": [129, 133, 133, 134, 143, 144, 172, 173, 174, 218, 222, 227, 230, 256, 262, 262, 262, 263, 283, 285, 288, 326, 336, 336, 340, 342, 363, 364, 367, 374, 392, 394, 397], "frequencies_at_zone_boundary_cm-1": {"q = (0, 1/2, 0)": [82, 83, 92, 96, 137, 145, 146, 154, 158, 161, 166, 168, 210, 211, 216, 220, 257, 259, 260, 263, 269, 273, 274, 299, 322, 333, 342, 347, 348, 361, 362, 366, 378, 391, 391, 399], "q = (1/2, 0, 0)": [86, 86, 89, 89, 138, 138, 157, 157, 159, 159, 162, 162, 210, 210, 218, 218, 255, 255, 265, 265, 274, 274, 285, 285, 331, 331, 338, 338, 351, 351, 367, 367, 386, 386, 395, 395], "q = (0, 0, 1/2)": [86, 86, 89, 89, 145, 145, 148, 148, 159, 159, 162, 162, 213, 213, 217, 217, 257, 257, 259, 259, 284, 284, 284, 284, 332, 332, 332, 332, 349, 349, 370, 370, 385, 385, 395, 395], "q = (1/2, 1/2, 0)": [112, 112, 127, 127, 131, 131, 144, 144, 160, 160, 172, 172, 198, 198, 205, 205, 254, 254, 264, 264, 271, 271, 280, 280, 342, 342, 346, 346, 353, 353, 365, 365, 390, 390, 396, 396], "q = (0, 1/2, 1/2)": [116, 116, 121, 121, 136, 136, 140, 140, 159, 159, 170, 170, 201, 201, 205, 205, 254, 254, 259, 259, 276, 276, 282, 282, 338, 338, 344, 344, 356, 356, 364, 364, 389, 389, 398, 398], "q = (1/2, 0, 1/2)": [121, 121, 121, 121, 134, 134, 134, 134, 164, 164, 164, 164, 204, 204, 204, 204, 254, 254, 254, 254, 284, 284, 284, 284, 338, 338, 338, 338, 360, 360, 360, 360, 394, 394, 394, 394], "q = (1/2, 1/2, 1/2)": [134, 134, 134, 134, 135, 135, 135, 135, 171, 171, 171, 171, 189, 189, 189, 189, 249, 249, 249, 249, 286, 286, 286, 286, 346, 346, 346, 346, 365, 365, 365, 365, 398, 398, 398, 398]}, "dispersion_cm-1": {"(ζ, 0, 0)": {"ζ = 0": [0, 0, 0, 129, 133, 133, 135, 143, 144, 173, 173, 174, 218, 222, 227, 236, 256, 262, 262, 263, 273, 283, 288, 291, 326, 336, 337, 340, 342, 363, 364, 367, 374, 392, 394, 397], "ζ = 1/4*": [45, 46, 84, 120, 123, 142, 143, 145, 147, 168, 171, 172, 214, 217, 222, 229, 257, 257, 263, 266, 273, 279, 287, 287, 327, 335, 337, 341, 342, 363, 365, 367, 380, 386, 395, 396], "ζ = 1/2": [86, 86, 89, 89, 138, 138, 157, 157, 159, 159, 162, 162, 210, 210, 218, 218, 255, 255, 265, 265, 274, 274, 285, 285, 331, 331, 338, 338, 351, 351, 367, 367, 386, 386, 395, 395]}, "(0, ζ, 0)": {"ζ = 0": [0, 0, 0, 129, 133, 133, 134, 143, 144, 172, 174, 174, 218, 222, 230, 233, 256, 262, 262, 262, 263, 283, 285, 305, 326, 336, 336, 340, 342, 363, 364, 367, 374, 392, 394, 397], "ζ = 1/4*": [45, 46, 85, 122, 123, 139, 141, 146, 148, 169, 171, 173, 214, 216, 224, 227, 256, 261, 261, 263, 265, 278, 278, 302, 324, 335, 339, 344, 344, 364, 365, 366, 376, 391, 391, 398], "ζ = 1/2": [82, 83, 92, 96, 137, 145, 146, 154, 158, 161, 166, 168, 210, 211, 216, 220, 257, 259, 260, 263, 269, 273, 274, 299, 322, 333, 342, 347, 348, 361, 362, 366, 378, 391, 391, 399]}, "(0, 0, ζ)": {"ζ = 0": [0, 0, 0, 129, 133, 133, 134, 143, 144, 172, 173, 175, 218, 227, 227, 230, 257, 262, 262, 263, 281, 283, 285, 288, 327, 336, 336, 340, 342, 363, 364, 367, 374, 392, 394, 397], "ζ = 1/4*": [45, 46, 84, 122, 123, 141, 141, 144, 149, 169, 170, 170, 216, 221, 223, 223, 257, 260, 260, 261, 281, 283, 285, 287, 330, 332, 334, 339, 340, 363, 364, 371, 379, 391, 394, 394], "ζ = 1/2": [86, 86, 89, 89, 145, 145, 148, 148, 159, 159, 162, 162, 213, 213, 217, 217, 257, 257, 259, 259, 284, 284, 284, 284, 332, 332, 332, 332, 349, 349, 370, 370, 385, 385, 395, 395]}}, "density_of_states": {"bin_width_cm-1": 20, "percent_of_modes": [0, 0, 1, 1, 2, 4, 9, 8, 8, 2, 8, 1, 8, 7, 6, 0, 6, 8, 8, 11]}, "mean_frequency_cm-1": 249, "mean_frequency_by_element_cm-1": {"Ir": 162, "As": 241, "S": 345}, "debye_temperature_of_the_mean_frequency_K": 478, "widest_gap_cm-1": 17, "branch_groups": [{"branches": 12, "range_cm-1": [0, 175], "kinetic_energy_percent": {"Ir": 81, "As": 16}}, {"branches": 4, "range_cm-1": [189, 236], "kinetic_energy_percent": {"As": 69, "Ir": 19, "S": 11}}, {"branches": 8, "range_cm-1": [249, 305], "kinetic_energy_percent": {"As": 81, "Ir": 15}}, {"branches": 12, "range_cm-1": [322, 399], "kinetic_energy_percent": {"S": 90}}], "zero_point_energy_meV_per_atom": 46.4, "vibrational_free_energy_meV_per_atom": {"50 K": 46, "100 K": 45, "200 K": 33, "298 K": 12, "600 K": -91, "1000 K": -287}, "vibrational_entropy_J_per_K_mol_atoms": {"50 K": 1.2, "100 K": 5.7, "200 K": 16.1, "298 K": 24.2, "600 K": 40.5, "1000 K": 53.0}, "isochoric_heat_capacity_J_per_K_mol_atoms": {"50 K": 3.2, "100 K": 10.5, "200 K": 18.9, "298 K": 21.9, "600 K": 24.1, "1000 K": 24.6}, "isochoric_specific_heat_at_298_K_J_per_g_K": 0.219, "mean_on_site_force_constant_N_per_m": {"Ir": 336, "As": 275, "S": 232}, "rms_displacement_along_one_axis_at_298_K_Å": {"Ir": 0.047, "As": 0.053, "S": 0.056}, "rms_displacement_along_one_axis_at_0_K_Å": {"Ir": 0.025, "As": 0.032, "S": 0.041}, "rms_displacement_by_axis_at_298_K_Å": {"Ir": {"a": 0.047, "b": 0.047, "c": 0.048}, "As": {"a": 0.053, "b": 0.053, "c": 0.053}, "S": {"a": 0.056, "b": 0.056, "c": 0.056}}}, "structure": {"cell": {"a": 5.811, "b": 5.815, "c": 5.807}, "sites": [["Ir", "4a", 0.0015, 0.2459, 0], ["As", "4a", 0.1167, 0.6336, 0.1162], ["S", "4a", 0.1129, 0.1355, 0.3871]], "relaxed_in": "r²SCAN", "starting_structure": "a calculated one from the Open Quantum Materials Database"}, "ground_state": {"method": "r²SCAN", "program": "dft", "energy_above_hull_meV_per_atom": 0, "magnetic_order": "none"}, "notes_on_the_results": {"notes": ["The optical frequencies at Γ are without the shift of the longitudinal modes, which takes none above the highest.", "The zone's boundary is listed only where a wave doubles the cell. The softest mode there has 64% of its kinetic energy on Ir and 32% on As, and moves the atoms mostly along c. As moves furthest."]}, "run_times": {"this_property": ["r²SCAN single point, 19 runs (12 atoms, 128 k-points): 26 to 39 s each on 4 vCPUs (AMD EPYC), summing to 11 min.", "r²SCAN single point, 63 runs (24 atoms): from 17 s to 28 s (both of those: 64 k-points) on 16 vCPUs (AMD EPYC), summing to 23 min.", "r²SCAN DFPT permittivity and Born charges with their ground state (12 atoms, 96 k-points, further k-points of its own for the field's response): 28 s on 16 vCPUs (AMD EPYC).", "phonopy, phonon spectrum and thermal properties from given force constants (12 atoms): 2 s on 4 vCPUs (AMD EPYC).", "phonopy, phonon density of states from given force constants (12 atoms): 2 s on 4 vCPUs (AMD EPYC).", "phonopy, phonon dispersion from given force constants (12 atoms): 2 s on 4 vCPUs (AMD EPYC).", "Together these used 7.1 vCPU-hours."]}}